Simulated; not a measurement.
{"formula": "MnB2", "space_group": "P6/mmm", "property": "relaxed structure and ground state", "method": {"name": "PBE0", "program": "dft", "in_general": "The crystal is relaxed with density functional theory in a plane-wave PAW code, using PBE0, a hybrid functional with a quarter of exact exchange, with spin. DFT starts from a learned potential's guess (PET-MAD or PET-OMat) where that lies near the starting structure, and from the starting structure too where the guess goes far. A few collinear magnetic orders are tried wherever a moment survives, and the relaxation keeps the starting symmetry unless such an order lowers it. All this is at 0 K, for perfectly ordered crystals, without zero-point energy, spin–orbit coupling, a Hubbard U or long-range dispersion forces. Here r²SCAN relaxes each crystal first and searches its magnetic orders. PBE0 then relaxes it again on a coarser k-mesh, and its energy is corrected to the usual mesh by the change that r²SCAN shows between the two. In HSE06, where we tested it, that leaves an error of about 2 meV per atom in an insulator, and up to 20 in a metal. Where both functionals give a crystal no moments and a gap of over 0.15 eV, and r²SCAN shows that the coarser mesh displaces its structure, that is corrected in the same way.", "caveats": ["In a magnetic alloy or element, PBE0 has several states of the d orbitals, and one of lower symmetry may lie below this one. In our tests in HSE06 one did in four of eight such metals, by 0.04 to 0.21 eV per atom. Opposed spins can themselves lower the symmetry and reach such a state, so the difference between the two orders may be off by as much."]}, "notes": ["In a magnetic alloy or element, PBE0 has several states of the d orbitals, and one of lower symmetry may lie below this one. In our tests in HSE06 one did in four of eight such metals, by 0.04 to 0.21 eV per atom. Opposed spins can themselves lower the symmetry and reach such a state, so the difference between the two orders may be off by as much.", "PBE0 began from r²SCAN's result, and ran on a coarser k-mesh. Its energy is corrected to the usual mesh by the change that r²SCAN shows between the two, which in a metal leaves it uncertain by 5 to 20 meV per atom."], "caution": "Some of these results are doubtful; see the notes after them.", "values": {"volume_Å3_per_atom": 8.26, "density_g_per_cm3": 5.13, "formation_energy_eV_per_atom": -0.215, "magnetic_order": "antiferromagnetic", "net_spin_moment_μB_per_formula_unit": 0.0, "largest_atomic_spin_moment_μB": 3.52}, "structure": {"cell": {"a": 3.029, "c": 3.12}, "sites": [["Mn", "1a", 0, 0, 0], ["B", "2d", "1/3", "2/3", 0.5]], "relaxed_in": "PBE0", "starting_structure": "a measured one from the Crystallography Open Database", "before_relaxation": {"space_group": "P6/mmm", "cell": {"a": 3.007, "c": 3.037}, "sites": [["Mn", "1a", 0, 0, 0], ["B", "2d", "1/3", "2/3", 0.5]]}}, "measured": ["Measured at an unlisted temperature: a = 3.007 Å and c = 3.037 Å (Acta Chemica Scandinavica, 1960; COD 9015638). The relaxed volume is 4.2% larger."], "notes_on_the_results": {"notes": ["Relaxed MnB₂: space group P6/mmm, 3 atoms in the primitive cell, 8.26 Å³ per atom, 5.13 g/cm³", "Neighbours: Mn has 12 B at 2.34 Å and 6 Mn at 3.03 Å. B has 3 B at 1.75 Å and 6 Mn at 2.34 Å.", "Formation energy: −0.215 eV per atom, from antiferromagnetic δ-Mn (space group Im-3m, not its usual form) and α-rhombohedral B (space group R-3m).", "Magnetism: antiferromagnetic, with no net moment. Spins are parallel out to 3.03 Å, and opposed in all of the Mn–Mn pairs at 3.12 Å and in all at 4.35 Å. The spins form alternating (001) layers, 3.1 Å apart. The moments within atomic spheres, whose radii are about 0.4 of each atom's shortest bond and so grow with it, are Mn ±3.52 μB. r²SCAN searched the magnetic orders from nine collinear starts, and its best with opposed spins was then relaxed in PBE0, as were parallel spins. In PBE0 it lies 273 meV per Mn below them, give or take 60 on these k-meshes. In r²SCAN itself, the best order with opposed spins lies 212 meV per Mn below parallel spins.", "r²SCAN had relaxed the crystal to 7.87 Å³ per atom.", "Band gap (PBE0): not settled. The run ends with no gap, but an unscreened hybrid keeps a slight overlap of bands that its start had, so a gap of a few tenths of an eV isn't ruled out."]}, "run_times": {"this_calculation": ["r²SCAN single point, 15 runs: from 4 s (3 atoms, 8×8×8 k-mesh, spin-polarised) to 14 s (3 atoms, 9,680 k-points, spin-polarised) on 4 vCPUs (AMD EPYC), summing to 1.8 min.", "r²SCAN relaxation, 2 runs (spin-polarised): 9 s (6 atoms, 882 k-points, 6 steps) and 10 s (3 atoms, 1,911 k-points, 9 steps) on 4 vCPUs (AMD EPYC).", "r²SCAN relaxation, 3 runs (spin-polarised): from 4 s (6 atoms, 800 k-points, 7 steps) to 10 s (6 atoms, 792 k-points, 9 steps) on 16 vCPUs (AMD EPYC), summing to 21 s.", "PBE0 single point, 4 runs (spin-polarised): from 55 s (6 atoms, 605 k-points) to 67 s (3 atoms, 1,210 k-points) on 16 vCPUs (AMD EPYC), summing to 4.1 min.", "PBE0 relaxation, 3 runs (spin-polarised): from 1.8 min (3 atoms, 900 k-points, 4 steps) to 4.8 min (3 atoms, 1,210 k-points, 8 steps) on 16 vCPUs (AMD EPYC), summing to 9.5 min.", "Together these used 3.9 vCPU-hours."]}}